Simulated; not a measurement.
{"formula": "Cu3PuSe3", "space_group": "R-3", "property": "electric field gradients and quadrupole couplings", "method": {"name": "r²SCAN", "program": "dft", "known_error": "In our tests on 74 crystals, none a known magnet or with a U, 83 quadrupole couplings lay typically 10% from the measured ones, but small ones can be far off, and in four salts with nearly degenerate d orbitals Fe's Mössbauer splittings were mostly 1.6 to 3 times too large."}, "notes": ["The gradients are for atoms at rest. Vzz is the tensor's principal value of largest size. A coupling is the size of eQVzz/h, for the isotope's tabulated quadrupole moment Q (Stone, IAEA, INDC(NDS)-0833, 2021).", "Spin–orbit coupling is left out, which can move the gradients at and beside Pu. In our tests it moved some heavy elements' by next to nothing, and Bi's in Bi₂Se₃ by over half.", "The remaining notes are on the crystal's structure and ground state.", "A partly filled 5f shell has several states in r²SCAN, and a calculation can end in one that is up to 0.1 eV per atom above the lowest, with another gap and another ranking of the magnetic orders.", "r²SCAN puts the filled 5f levels of plutonium too high and the empty ones too low, so the real gap may be much wider than r²SCAN's.", "r²SCAN can choose the wrong magnetic order, or give one to a crystal that really has none."], "caution": "Some of these results are doubtful; see the notes after them.", "structure": {"cell": {"a": 7.009, "c": 20.133}, "sites": [["Cu", "18f", 0.0029, 0.351, 0.125], ["Pu", "6c", 0, 0, 0.3336], ["Se", "18f", 0.0013, 0.3248, 0.915]], "relaxed_in": "r²SCAN", "starting_structure": "a calculated one from the Alexandria database"}, "values": {"sites": {"Cu": {"Vzz_1e21_V_per_m2": -1.04, "asymmetry": 0.68, "isotope": "63Cu", "quadrupole_coupling_size_MHz": 5.56, "highest_NQR_line_MHz": 2.98}, "Pu": {"Vzz_1e21_V_per_m2": null}, "Se": {"Vzz_1e21_V_per_m2": 2.75, "asymmetry": 0.46}}}, "ground_state": {"method": "r²SCAN", "program": "dft", "energy_above_hull_meV_per_atom": 11, "magnetic_order": "antiferromagnetic"}, "notes_on_the_results": {"notes": ["In 10²¹ V/m², Vzz comes out as −6.02 (asymmetry 0.87) at Pu. That isn't given as a value, since the f shell may be partly filled, and this calculation can't be relied on for which of its orbitals are filled.", "By Löwdin's projections, Cu's d orbitals hold 9.81 electrons, and dxy + dx²−y² − (dxz + dyz)/2 − dz² is +0.01, with z along the axis of Vzz. These counts move charge from anions to cations, so they compare only between sites with like neighbours, and to about 0.03 electron. A positive imbalance makes Vzz more positive, but uneven p orbitals, which aren't counted, often outweigh it.", "The gradients are those of the magnetic state, whose order, uneven filling of the orbitals or slight distortion can give a site a gradient or an asymmetry that the structure's symmetry forbids. Where it makes a site's atoms differ, the largest is given. Vzz runs from ±0.86 to 1.04 at Cu and from −2.68 to +2.75 at Se. An NQR line leaves out the hyperfine field of that order, which would split it.", "Where the asymmetry is near 1, Vzz's sign and axis say little.", "The remaining notes are on the crystal's structure and ground state.", "The ground state's moments on plutonium are the spins alone, without the orbital moments that spin–orbit coupling brings. The real moments on plutonium, and their order, may be quite different, or they may vanish.", "In its magnetic order, a distortion strains the crystal by up to 0.9% and shifts atoms by up to 0.07 Å, which is averaged out in the structure that is given.", "The ground state's band edges weren't searched for again with spin–orbit coupling, so its gap with that may be too wide."]}, "run_times": {"this_property": ["r²SCAN single point with electric field gradients (28 atoms, 100 k-points, spin-polarised): 11 min on 16 vCPUs (Intel Xeon).", "r²SCAN single point (28 atoms, 100 k-points, spin-polarised): 12 min on 16 vCPUs (Intel Xeon).", "Together these used 6.0 vCPU-hours."]}}